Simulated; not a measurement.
{"formula": "CaAgScTe3", "space_group": "C2/m", "property": "relaxed structure and formation energy", "method": {"name": "r²SCAN+rVV10", "program": "dft"}, "notes": ["A learned potential took the relaxation's first steps, and DFT finished it. No distortion of lower symmetry was looked for, except any that an order of spins or orbitals brings, so the crystal may be unstable against one.", "The values with spin–orbit coupling rest on a further run, with no atom moved. All the others leave it out.", "The hull is built from a list of measured and predicted phases of these elements, in the same method. Most of those were relaxed by a learned potential and then loosely by DFT, which in a few left the potential's cell as it was.", "In our tests the cohesive energies of 22 transition metals missed by 0.4 eV per atom on average, and a compound carries its elements' errors in proportion.", "A label such as Te1 counts that element's sites, in the structure's order.", "The formation energy is relative to fcc Ag, fcc Ca, hcp Sc (ferromagnetic in r²SCAN+rVV10, unlike the real metal; the moments lower that metal by about 40 meV per Sc atom) and trigonal Te.", "Our list of phases has no other structure of this formula, so none was compared.", "r²SCAN+rVV10 puts Cu's and Ag's filled d levels too high, so such a compound's gap is typically 0.6 to 1.1 eV too narrow, and can close.", "With spin–orbit coupling a gap in r²SCAN+rVV10 is usually too narrow, so it needn't be nearer the real one than the gap without."], "caution": "Some of these results are doubtful; see the notes after them.", "structure": {"cell": {"a": 18.925, "b": 4.193, "c": 8.724, "beta": 102.19}, "sites": [["Ag", "4i", 0.0408, 0, 0.7135], ["Ca", "4i", 0.3717, 0, 0.9283], ["Sc", "4i", 0.3357, 0, 0.4117], ["Te", "2a", 0, 0, 0], ["Te", "2d", 0, 0.5, 0.5], ["Te", "4i", 0.1748, 0, 0.3601], ["Te", "4i", 0.1883, 0, 0.8333]], "relaxed_in": "r²SCAN+rVV10", "before_relaxation": {"source": "a calculated one from the Open Quantum Materials Database", "space_group": "C2/m", "cell": {"a": 19.027, "b": 4.206, "c": 8.778, "beta": 101.81}, "sites": [["Ag", "4i", 0.043, 0, 0.7138], ["Ca", "4i", 0.3721, 0, 0.9268], ["Sc", "4i", 0.3356, 0, 0.4102], ["Te", "2a", 0, 0, 0], ["Te", "2d", 0, 0.5, 0.5], ["Te", "4i", 0.1751, 0, 0.3613], ["Te", "4i", 0.1901, 0, 0.8364]]}}, "values": {"formation_energy_eV_per_atom": -1.2, "energy_above_hull_meV_per_atom": 63, "cohesive_energy_eV_per_atom": 4.05, "band_gap_eV": 0.31, "gap_is_direct": false, "least_direct_gap_eV": 0.47, "density_g_per_cm3": 5.65, "volume_Å3_per_atom": 28.19, "magnetic_order": "none", "formation_energy_with_spin_orbit_eV_per_atom": -1.192, "band_gap_with_spin_orbit_eV": 0.2, "least_direct_gap_with_spin_orbit_eV": 0.44, "dimensions_of_bonding": 3, "is_polar": false, "nearest_neighbours_Å": {"Ag–Te": 2.77, "Sc–Te": 2.93, "Ca–Te": 3.17}, "neighbours": {"Ag": "4 Te (2 at 2.77 and 2 at 2.80 Å) and 2 Sc at 3.48 Å [AgTe₄ tetrahedron, angles 96 to 121°]", "Ca": "7 Te at 3.17 to 3.39 Å", "Sc": "6 Te at 2.93 to 3.04 Å and 2 Ag at 3.48 Å [ScTe₆ octahedron, angles 84 to 100°]", "Te1": "2 Ag at 2.77 Å (180° apart) and 4 Ca at 3.17 Å", "Te2": "4 Ag at 2.80 Å and 2 Sc at 3.04 Å", "Te3": "3 Sc (2 at 2.93 and 1 at 2.98 Å) and 2 Ca at 3.25 Å", "Te4": "1 Ag at 2.77 Å, 2 Sc at 2.96 Å and 3 Ca (2 at 3.32 and 1 at 3.39 Å)"}, "shortest_distances_of_other_pairs_Å": {"Ag–Ag": 3.72, "Ag–Ca": 3.84}, "lowest_mixture_of_other_formulas": [{"formula": "Sc2Te3", "space_group": "Fddd", "share_of_atoms": 0.417, "formation_energy_eV_per_atom": -1.442, "structure_is_from": "the Materials Project"}, {"formula": "CaTe", "space_group": "Fm-3m", "share_of_atoms": 0.333, "formation_energy_eV_per_atom": -1.927, "structure_is_from": "the Materials Project"}, {"formula": "Ag2Te", "space_group": "P2_1/c", "share_of_atoms": 0.25, "formation_energy_eV_per_atom": -0.081, "structure_is_from": "the Materials Project"}], "energy_above_that_mixture_meV_per_atom": 63}, "notes_on_the_results": {"notes": ["With a gap as narrow as this crystal's, r²SCAN+rVV10 can put the wrong valley lowest, as it does in Ge.", "Through its 4 Te, Ag shares edges with 1 Ag, 2 Ca and 2 Sc, and corners with 5 Ag (Ag–Te–Ag 97 to 180°), 3 Ca and 2 Sc. Through its 7 Te, Ca shares faces with 2 Ca, edges with 2 Ag, 3 Ca and 4 Sc, and corners with 3 Ag, 2 Ca and 4 Sc. Through its 6 Te, Sc shares edges with 2 Ag, 4 Ca and 4 Sc, and corners with 2 Ag, 4 Ca and 1 Sc (Sc–Te–Sc 180°).", "No moments survive from a start with parallel spins.", "The band gap is indirect, from Γ to the zone-boundary point k = (1, 0, 0). The least direct gap lies at the zone-boundary point k = (1, 0, 0). Here k is in the reciprocal axes of the conventional cell."], "on_the_method": {"known_error": "On compounds with a large volume per atom in our tests, it missed measured formation enthalpies by 0.06 eV per atom and volumes by 1.7% on average. Its competing phases and elements may have used any of our builds. Put on one zero, their energies agreed within 0.13 meV per atom in nine of ten, but about one magnetic run in fifty ended in another state."}}, "run_times": {"relaxation_and_ground_state": ["The learned potential PET-MAD, first guess at the structure, which DFT may not use (12 atoms): 10 s on 4 vCPUs (Intel Xeon).", "r²SCAN+rVV10 single point, 4 runs (12 atoms, 36 k-points): from 10 s to 29 s (spin-polarised) on 4 vCPUs (AMD EPYC), summing to 68 s.", "r²SCAN+rVV10 single point, 2 runs (12 atoms): 8 s (135 k-points) and 10 s (160 k-points) on 16 vCPUs (AMD EPYC).", "r²SCAN+rVV10 relaxation (12 atoms, 60 k-points, 6 steps): 12 s on 16 vCPUs (AMD EPYC).", "r²SCAN+rVV10 single point with band energies, 3 runs (12 atoms, 80 k-points): from 7 s (bands at 24 k-points) to 22 s (bands at 147 k-points) on 16 vCPUs (AMD EPYC), summing to 39 s.", "r²SCAN+rVV10+SOC single point with band energies, 2 runs (12 atoms, 36 k-points): 16 s (bands at 12 k-points) and 16 s (with a search for the band edges over many further k-points) on 16 vCPUs (AMD EPYC).", "Together these used 32 vCPU-minutes."]}}